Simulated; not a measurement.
{"formula": "BaCuSeF", "space_group": "P4/nmm", "property": "point defect", "of": {"defect": "O on F's site"}, "method": {"name": "r²SCAN supercell at one k-point, searched from several starting structures in PBEsol, relaxed in VASP, given its energies by single points in our DFT code, corrected for its size, and set against HSE06's band edges", "program": "VASP 6.6.1 for the supercells' structures, with our DFT code for their energies, our DFT code for the band edges and the permittivity, and pydefect 0.10.1 for the correction", "known_error": "Twenty-four acceptors' levels were 0.26 eV from measured ones on average, and mostly too deep; formation energies were 0.5 eV off for Schottky and Frenkel pairs, nearly all in halides, and a like calculation of neutral oxygen vacancies was 0.8 eV off. All those tests but the oxygen vacancies' had VASP's energies for the supercells, and not our DFT code's. The cells weren't relaxed again in our DFT code, which would usually change the energies only slightly."}, "notes": ["Charges from +1 to −1 were calculated, in a supercell of 64 atoms whose images lie 11.9 Å apart. There, at one mean-value k-point, away from Γ, VASP relaxed six defect structures with PBEsol, and then, with r²SCAN, the best at each charge that the defect held. A relaxation stops, often at its first step in the second functional, once it is predicted to gain under 4 meV more in the first or 8 meV in the second, and that gain is counted. One that runs out of steps may have up to 50 meV left. The size correction (after Kumagai and Oba) uses a static permittivity of 12.3 to 13.3 by axis.", "The remaining notes are on the crystal's structure and ground state.", "r²SCAN puts Cu's and Ag's filled d levels too high, so such a compound's gap is typically 0.6 to 1.1 eV too narrow, and can close."], "caution": "Some of these results are doubtful; see the notes after them.", "structure": {"origin_choice": 2, "cell": {"a": 4.221, "c": 9.17}, "sites": [["Ba", "2c", 0.25, 0.25, 0.3288], ["Cu", "2a", 0.75, 0.25, 0], ["Se", "2c", 0.25, 0.25, 0.8483], ["F", "2b", 0.75, 0.25, 0.5]], "relaxed_in": "r²SCAN", "starting_structure": "a calculated one from the Materials Project"}, "values": {"host_band_gap_eV": 2.55, "stable_charges": [0, -1], "transition_levels": [{"charges": "0/-1", "above_valence_band_eV": 0.1, "below_conduction_band_eV": 2.45, "kind": "shallow acceptor"}], "formation_energy_with_fermi_level_at_valence_band_top_eV": {"0": 0.66, "-1": 0.76}, "formation_energy_with_fermi_level_in_mid_gap_eV": -0.51, "growth_for_these_energies": {"favours_the_defect": "most", "chemical_potentials_from_elements_at_0_K_eV": {"O": -1.85, "F": -4.23}, "in_equilibrium_with": ["elemental Cu", "solid BaSe from the Materials Project", "solid BaSeO₃ from the Materials Project"]}}, "ground_state": {"method": "r²SCAN", "program": "our DFT code", "energy_above_hull_meV_per_atom": 0, "magnetic_order": "none"}, "notes_on_the_results": {"notes": ["Aligned by the mean electrostatic potential, HSE06's valence-band top lies 0.64 eV below r²SCAN's, and its conduction-band bottom 0.16 eV above r²SCAN's, whose gap is 1.75 eV with the supercell's settings. Unless it is said below, a deep level stays put while those edges move, so its depth changes by that edge's shift.", "The formation energies and levels are from single points in our DFT code with r²SCAN, at the same k-point, on the structures that VASP relaxed: the perfect cell's and the defect's at a charge of −1. The elements' energies are our DFT code's too, as the chemical potentials are. The structures, the spins, the orbitals that decide which states count and the band masses are VASP's. So are r²SCAN's own gap and band edges above.", "The level (0/−1) is shallow: no deeper state of its hole was found by a search that began in PBEsol, and a hydrogen-like model with a calculated band mass of 1.2 free-electron masses binds it by roughly 0.099 eV.", "At a charge of −1, it has 4 Ba at 2.50 Å and 4 F at 3.09 Å, where F had 4 Ba at 2.63 Å and 4 F at 2.99 Å.", "F₂ and O₂ are taken as no richer than at 1000 K and 1 bar, and all else is at 0 K. With the Fermi level less than 1.78 eV below the conduction-band bottom its energy is below zero, so it would form until it had pushed the Fermi level back.", "Only the nearest neighbours are listed, so longer bonds may be left out. HSE06 often makes so wide a gap too narrow, by a few tenths of an eV or, in the widest, by over 2 eV, so levels may lie further from one edge or both than is given, and one just inside the true gap may be missed. The edges' error also passes into the formation energies of charged states, and of those with a shallow or localised carrier."]}, "run_times": {"this_property": ["Our DFT code, r²SCAN single point, 3 runs: from 8 s (8 atoms, 64 k-points) to 53 s (64 atoms, 1 k-point, charged cell) on 4 vCPUs, summing to 96 s.", "Our DFT code, HSE06 single point (8 atoms, 64 k-points): 27 s on 16 vCPUs (AMD EPYC).", "Our DFT code, r²SCAN single point with band energies (8 atoms, 128 k-points, bands at 4 k-points): 11 s on 4 vCPUs (AMD EPYC).", "Our DFT code, r²SCAN DFPT Γ-point phonons, permittivity and Born charges with their ground state (8 atoms, 100 k-points, further k-points of its own for the field's response): 45 s on 16 vCPUs (AMD EPYC).", "pydefect, finite-size charge corrections, 5 runs: 2 to 3 s each on 4 vCPUs (AMD EPYC), summing to 12 s.", "Its runs, timed or not, include those on the perfect crystal, and any on an element, but not those behind its hull of competing phases."]}}